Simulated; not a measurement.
{"material": "amorphous Al₀.₈Zr₀.₂O₁.₁₆N₀.₂₉ on 4H-SiC", "family": "amorphous insulators on GaN and silicon carbide", "design": {"channel": "4H-SiC", "host": "Al", "guest": "Zr", "share": 0.2, "nitrogen": 0.2}, "what": "one periodic stack of amorphous Al₀.₈Zr₀.₂O₁.₁₆N₀.₂₉ and 4H-SiC(0001), with two interfaces", "formula": "Al37Zr9C120H24N15O63Si120", "method": "Quenched from the melt with the learned potential PET-MAD, and partly relaxed in r²SCAN with the channel's inner planes held. The barriers use this stack's line-up, HSE06 edges for the channel, and dielectric-dependent PBE0 edges for the vibrating glass. The channel is two mirrored halves, whose backs are capped with hydrogen and face each other across a gap.", "check_against_measurements": {"summary": "Barriers for holes were compared with 18 photoemission values from three groups, mostly of simple oxides on GaN. A change of insulator within one group's values was 0.63 eV off, against 1.03 eV for predicting no change, but among the metal oxides alone it was hardly better than predicting no change. Barriers for electrons failed the same check (1.6 eV off, no better than no change), and oxynitrides, the interface's own dipole and the other properties are unchecked.", "properties": {"barrier for holes": {"bar": "missed, with an error in a change of 0.63 eV, where 0.5 was allowed and predicting no change gives 1.03", "least_change_taken_as_resolved": "0.65 eV"}}, "failed": {"barrier for electrons": "an error in a change of 1.63 eV, against a bar of 0.50 and 1.60 for predicting no change"}}, "known_limit": "Against 12 measured cases on GaN and SiC, ten of this method's conduction edges were within about 0.8 eV, as often high as low. MgO's was about 3 eV too low, and that of an oxide of Al and Ti 1.5 eV too high. So a change in the barrier for electrons between insulators was no better than predicting none.", "caveats": ["By our own rule, a cell is partly crystallised if its cations' strongest Bragg peak is over half a perfect crystal's. Glassy ones have 0.15 to 0.4 of it, and some lie between.", "The hybrid's gaps of these glasses can miss those of real films by about 2 eV either way. Silica's is 9.9 eV against a measured 8.9 (Afanas'ev and Stesmans, 2000), and MgO's barriers on GaN are 2.3 eV for holes and 0.1 for electrons, against a measured 1.2 and 2.8 (Supardan and colleagues, 2019)."], "against_photoemission": "This very pair wasn't compared. In the check's Al₂O₃ on 4H-SiC, the insulator's conduction edge over the channel's valence edge is 0.82 eV below one group's measured value, and the barrier for holes is 0.71 eV above one group's measured value. Nitrogen moves the valence edge, and this design may miss by another amount.", "quench_ps": 13.8, "partly_crystallised": false, "strongest_bragg_peak_of_the_cations": 0.206, "barriers_ev": {"electrons": 0.659, "holes": 1.789}, "r2scan_gap_at_one_k_point_ev": 2.578, "largest_force_left_ev_angstrom": 0.138, "structure_from_learned_potential": {"lattice_angstrom": [[9.228, 5.328, 0.0], [-9.228, 5.328, 0.0], [0.0, 0.0, 44.418]], "sites_fractional": [["Si", 0.9951, 0.4985, 0.6173], ["Si", 0.1695, 0.8351, 0.6183], ["Si", 0.002, 0.0005, 0.6161], ["Si", 0.163, 0.3274, 0.6175], ["Si", 0.3317, 0.6652, 0.6186], ["Si", 0.334, 0.1646, 0.6171], ["Si", 0.4943, 0.5035, 0.6177], ["Si", 0.6689, 0.8363, 0.6158], ["Si", 0.5026, 0.9992, 0.619], ["Si", 0.6609, 0.3352, 0.6153], ["Si", 0.8322, 0.6732, 0.6154], ["Si", 0.8329, 0.1697, 0.617], ["C", 0.1655, 0.6664, 0.6046], ["C", 0.3355, 0.9978, 0.6034], ["C", 0.1673, 0.1646, 0.6022], ["C", 0.3277, 0.4999, 0.6033], ["C", 0.4988, 0.8319, 0.6036], ["C", 0.4967, 0.3361, 0.6024], ["C", 0.6649, 0.6689, 0.6025], ["C", 0.8352, 0.003, 0.6024], ["C", 0.6646, 0.1683, 0.6035], ["C", 0.8303, 0.5028, 0.6026], ["C", 0.0027, 0.8343, 0.6029], ["C", 0.9987, 0.3345, 0.6031], ["Si", 0.1669, 0.6667, 0.561], ["Si", 0.3339, 0.9994, 0.5608], ["Si", 0.1668, 0.1664, 0.5602], ["Si", 0.3321, 0.5001, 0.5607], ["Si", 0.4993, 0.8328, 0.5607], ["Si", 0.499, 0.3338, 0.5602], ["Si", 0.6661, 0.6668, 0.5601], ["Si", 0.8339, 0.0008, 0.5601], ["Si", 0.6657, 0.1666, 0.5605], ["Si", 0.8327, 0.5004, 0.56], ["Si", 0.0011, 0.8338, 0.5602], ["Si", 0.9998, 0.3335, 0.5606], ["C", 0.1667, 0.5, 0.5462], ["C", 0.3333, 0.8333, 0.5462], ["C", 0.1667, 1.0, 0.5462], ["C", 0.3333, 0.3333, 0.5462], ["C", 0.5, 0.6667, 0.5462], ["C", 0.5, 0.1667, 0.5462], ["C", 0.6667, 0.5, 0.5462], ["C", 0.8333, 0.8333, 0.5462], ["C", 0.6667, 1.0, 0.5462], ["C", 0.8333, 0.3333, 0.5462], ["C", 0.0, 0.6667, 0.5462], ["C", 0.0, 0.1667, 0.5462], ["Si", 0.1667, 0.5, 0.5036], ["Si", 0.3333, 0.8333, 0.5036], ["Si", 0.1667, 1.0, 0.5036], ["Si", 0.3333, 0.3333, 0.5036], ["Si", 0.5, 0.6667, 0.5036], ["Si", 0.5, 0.1667, 0.5036], ["Si", 0.6667, 0.5, 0.5036], ["Si", 0.8333, 0.8333, 0.5036], ["Si", 0.6667, 1.0, 0.5036], ["Si", 0.8333, 0.3333, 0.5036], ["Si", 0.0, 0.6667, 0.5036], ["Si", 0.0, 0.1667, 0.5036], ["C", 0.1667, 0.6667, 0.4894], ["C", 0.3333, 0.0, 0.4894], ["C", 0.1667, 0.1667, 0.4894], ["C", 0.3333, 0.5, 0.4894], ["C", 0.5, 0.8333, 0.4894], ["C", 0.5, 0.3333, 0.4894], ["C", 0.6667, 0.6667, 0.4894], ["C", 0.8333, 0.0, 0.4894], ["C", 0.6667, 0.1667, 0.4894], ["C", 0.8333, 0.5, 0.4894], ["C", 0.0, 0.8333, 0.4894], ["C", 0.0, 0.3333, 0.4894], ["Si", 0.1667, 0.6667, 0.4469], ["Si", 0.3333, 0.0, 0.4469], ["Si", 0.1667, 0.1667, 0.4469], ["Si", 0.3333, 0.5, 0.4469], ["Si", 0.5, 0.8333, 0.4469], ["Si", 0.5, 0.3333, 0.4469], ["Si", 0.6667, 0.6667, 0.4469], ["Si", 0.8333, 0.0, 0.4469], ["Si", 0.6667, 0.1667, 0.4469], ["Si", 0.8333, 0.5, 0.4469], ["Si", 0.0, 0.8333, 0.4469], ["Si", 0.0, 0.3333, 0.4469], ["C", 1.0, 0.5, 0.4329], ["C", 0.1667, 0.8333, 0.4329], ["C", 0.0, 0.0, 0.4329], ["C", 0.1667, 0.3333, 0.4329], ["C", 0.3333, 0.6667, 0.4329], ["C", 0.3333, 0.1667, 0.4329], ["C", 0.5, 0.5, 0.4329], ["C", 0.6667, 0.8333, 0.4329], ["C", 0.5, 1.0, 0.4329], ["C", 0.6667, 0.3333, 0.4329], ["C", 0.8333, 0.6667, 0.4329], ["C", 0.8333, 0.1667, 0.4329], ["Si", 1.0, 0.5, 0.3902], ["Si", 0.1667, 0.8333, 0.3902], ["Si", 0.0, 0.0, 0.3902], ["Si", 0.1667, 0.3333, 0.3902], ["Si", 0.3333, 0.6667, 0.3902], ["Si", 0.3333, 0.1667, 0.3902], ["Si", 0.5, 0.5, 0.3902], ["Si", 0.6667, 0.8333, 0.3902], ["Si", 0.5, 1.0, 0.3902], ["Si", 0.6667, 0.3333, 0.3902], ["Si", 0.8333, 0.6667, 0.3902], ["Si", 0.8333, 0.1667, 0.3902], ["C", 0.1667, 0.6667, 0.376], ["C", 0.3333, 0.0, 0.376], ["C", 0.1667, 0.1667, 0.376], ["C", 0.3333, 0.5, 0.376], ["C", 0.5, 0.8333, 0.376], ["C", 0.5, 0.3333, 0.376], ["C", 0.6667, 0.6667, 0.376], ["C", 0.8333, 0.0, 0.376], ["C", 0.6667, 0.1667, 0.376], ["C", 0.8333, 0.5, 0.376], ["C", 0.0, 0.8333, 0.376], ["C", 0.0, 0.3333, 0.376], ["H", 0.1667, 0.6667, 0.3519], ["H", 0.3333, 0.0, 0.3519], ["H", 0.1667, 0.1667, 0.3519], ["H", 0.3333, 0.5, 0.3519], ["H", 0.5, 0.8333, 0.3519], ["H", 0.5, 0.3333, 0.3519], ["H", 0.6667, 0.6667, 0.3519], ["H", 0.8333, 0.0, 0.3519], ["H", 0.6667, 0.1667, 0.3519], ["H", 0.8333, 0.5, 0.3519], ["H", 0.0, 0.8333, 0.3519], ["H", 0.0, 0.3333, 0.3519], ["Si", 0.0024, 0.5052, 0.9991], ["Si", 0.1684, 0.8365, 0.0004], ["Si", 0.0056, 0.0098, 0.0002], ["Si", 0.171, 0.3442, 0.001], ["Si", 0.3403, 0.673, 0.9994], ["Si", 0.3307, 0.1715, 0.0013], ["Si", 0.5006, 0.5076, 0.0009], ["Si", 0.6694, 0.8394, 0.0004], ["Si", 0.5031, 0.0073, 0.9982], ["Si", 0.6686, 0.3442, 0.9978], ["Si", 0.8374, 0.6752, 0.9989], ["Si", 0.839, 0.1748, 0.9988], ["C", 0.1714, 0.6714, 0.0132], ["C", 0.335, 0.0051, 0.0138], ["C", 0.1674, 0.1732, 0.0151], ["C", 0.3379, 0.5096, 0.0153], ["C", 0.5029, 0.8406, 0.0139], ["C", 0.4995, 0.3383, 0.0135], ["C", 0.6696, 0.672, 0.0142], ["C", 0.8368, 0.0056, 0.0137], ["C", 0.6693, 0.1749, 0.012], ["C", 0.8361, 0.5071, 0.0134], ["C", 0.0035, 0.8401, 0.0136], ["C", 0.0018, 0.3402, 0.0144], ["Si", 0.1677, 0.6672, 0.0563], ["Si", 0.3338, 0.0006, 0.0565], ["Si", 0.1664, 0.1674, 0.0572], ["Si", 0.3343, 0.502, 0.0572], ["Si", 0.5002, 0.8345, 0.0564], ["Si", 0.5001, 0.3341, 0.0565], ["Si", 0.6673, 0.6674, 0.0567], ["Si", 0.834, 0.0011, 0.0564], ["Si", 0.6672, 0.1684, 0.0556], ["Si", 0.8336, 0.5008, 0.0561], ["Si", 0.0003, 0.8342, 0.0565], ["Si", 0.9997, 0.3345, 0.0565], ["C", 0.1667, 0.5, 0.0707], ["C", 0.3333, 0.8333, 0.0707], ["C", 0.1667, 1.0, 0.0707], ["C", 0.3333, 0.3333, 0.0707], ["C", 0.5, 0.6667, 0.0707], ["C", 0.5, 0.1667, 0.0707], ["C", 0.6667, 0.5, 0.0707], ["C", 0.8333, 0.8333, 0.0707], ["C", 0.6667, 1.0, 0.0707], ["C", 0.8333, 0.3333, 0.0707], ["C", 0.0, 0.6667, 0.0707], ["C", 0.0, 0.1667, 0.0707], ["Si", 0.1667, 0.5, 0.1134], ["Si", 0.3333, 0.8333, 0.1134], ["Si", 0.1667, 1.0, 0.1134], ["Si", 0.3333, 0.3333, 0.1134], ["Si", 0.5, 0.6667, 0.1134], ["Si", 0.5, 0.1667, 0.1134], ["Si", 0.6667, 0.5, 0.1134], ["Si", 0.8333, 0.8333, 0.1134], ["Si", 0.6667, 1.0, 0.1134], ["Si", 0.8333, 0.3333, 0.1134], ["Si", 0.0, 0.6667, 0.1134], ["Si", 0.0, 0.1667, 0.1134], ["C", 0.1667, 0.6667, 0.1276], ["C", 0.3333, 0.0, 0.1276], ["C", 0.1667, 0.1667, 0.1276], ["C", 0.3333, 0.5, 0.1276], ["C", 0.5, 0.8333, 0.1276], ["C", 0.5, 0.3333, 0.1276], ["C", 0.6667, 0.6667, 0.1276], ["C", 0.8333, 0.0, 0.1276], ["C", 0.6667, 0.1667, 0.1276], ["C", 0.8333, 0.5, 0.1276], ["C", 0.0, 0.8333, 0.1276], ["C", 0.0, 0.3333, 0.1276], ["Si", 0.1667, 0.6667, 0.1701], ["Si", 0.3333, 0.0, 0.1701], ["Si", 0.1667, 0.1667, 0.1701], ["Si", 0.3333, 0.5, 0.1701], ["Si", 0.5, 0.8333, 0.1701], ["Si", 0.5, 0.3333, 0.1701], ["Si", 0.6667, 0.6667, 0.1701], ["Si", 0.8333, 0.0, 0.1701], ["Si", 0.6667, 0.1667, 0.1701], ["Si", 0.8333, 0.5, 0.1701], ["Si", 0.0, 0.8333, 0.1701], ["Si", 0.0, 0.3333, 0.1701], ["C", 1.0, 0.5, 0.1841], ["C", 0.1667, 0.8333, 0.1841], ["C", 0.0, 0.0, 0.1841], ["C", 0.1667, 0.3333, 0.1841], ["C", 0.3333, 0.6667, 0.1841], ["C", 0.3333, 0.1667, 0.1841], ["C", 0.5, 0.5, 0.1841], ["C", 0.6667, 0.8333, 0.1841], ["C", 0.5, 1.0, 0.1841], ["C", 0.6667, 0.3333, 0.1841], ["C", 0.8333, 0.6667, 0.1841], ["C", 0.8333, 0.1667, 0.1841], ["Si", 1.0, 0.5, 0.2267], ["Si", 0.1667, 0.8333, 0.2267], ["Si", 0.0, 0.0, 0.2267], ["Si", 0.1667, 0.3333, 0.2267], ["Si", 0.3333, 0.6667, 0.2267], ["Si", 0.3333, 0.1667, 0.2267], ["Si", 0.5, 0.5, 0.2267], ["Si", 0.6667, 0.8333, 0.2267], ["Si", 0.5, 1.0, 0.2267], ["Si", 0.6667, 0.3333, 0.2267], ["Si", 0.8333, 0.6667, 0.2267], ["Si", 0.8333, 0.1667, 0.2267], ["C", 0.1667, 0.6667, 0.2409], ["C", 0.3333, 0.0, 0.2409], ["C", 0.1667, 0.1667, 0.2409], ["C", 0.3333, 0.5, 0.2409], ["C", 0.5, 0.8333, 0.2409], ["C", 0.5, 0.3333, 0.2409], ["C", 0.6667, 0.6667, 0.2409], ["C", 0.8333, 0.0, 0.2409], ["C", 0.6667, 0.1667, 0.2409], ["C", 0.8333, 0.5, 0.2409], ["C", 0.0, 0.8333, 0.2409], ["C", 0.0, 0.3333, 0.2409], ["H", 0.1667, 0.6667, 0.265], ["H", 0.3333, 0.0, 0.265], ["H", 0.1667, 0.1667, 0.265], ["H", 0.3333, 0.5, 0.265], ["H", 0.5, 0.8333, 0.265], ["H", 0.5, 0.3333, 0.265], ["H", 0.6667, 0.6667, 0.265], ["H", 0.8333, 0.0, 0.265], ["H", 0.6667, 0.1667, 0.265], ["H", 0.8333, 0.5, 0.265], ["H", 0.0, 0.8333, 0.265], ["H", 0.0, 0.3333, 0.265], ["O", 0.8223, 0.16, 0.6536], ["Zr", 0.3518, 0.7476, 0.8041], ["O", 0.9232, 0.7364, 0.7948], ["Al", 0.9719, 0.6701, 0.7179], ["N", 0.1724, 0.7366, 0.8918], ["N", 0.5098, 0.8526, 0.9035], ["Al", 0.8163, 0.8231, 0.6801], ["Al", 0.8757, 0.1473, 0.9264], ["N", 0.6356, 0.6989, 0.7034], ["Al", 0.0435, 0.1516, 0.6776], ["Zr", 0.0936, 0.4537, 0.7257], ["N", 0.8362, 0.6873, 0.9596], ["Al", 0.6661, 0.5277, 0.9464], ["Al", 0.0401, 0.992, 0.7349], ["N", 0.1922, 0.3554, 0.9642], ["O", 0.8785, 0.9359, 0.8135], ["O", 0.1412, 0.7029, 0.8117], ["Al", 0.3258, 0.0031, 0.9483], ["Zr", 0.5978, 0.1516, 0.8177], ["Al", 0.3368, 0.7115, 0.8881], ["N", 0.3494, 0.1642, 0.6548], ["O", 0.6417, 0.5511, 0.9067], ["O", 0.3747, 0.3361, 0.8624], ["Al", 0.4857, 0.3765, 0.8952], ["O", 0.0831, 0.4092, 0.7716], ["Al", 0.0906, 0.7727, 0.7789], ["O", 0.7646, 0.3891, 0.7903], ["N", 0.3787, 0.5776, 0.7896], ["O", 0.6848, 0.8491, 0.6532], ["Zr", 0.0246, 0.6632, 0.9306], ["O", 0.7977, 0.5334, 0.7041], ["Al", 0.3082, 0.1449, 0.7726], ["O", 0.5806, 0.2834, 0.8981], ["Al", 0.281, 0.7737, 0.6839], ["O", 0.0103, 0.5241, 0.9626], ["O", 0.8328, 0.6792, 0.6536], ["O", 0.4053, 0.1905, 0.806], ["O", 0.4848, 0.3698, 0.7077], ["O", 0.9137, 0.0456, 0.7514], ["O", 0.9264, 0.1168, 0.8584], ["O", 0.4992, 0.9652, 0.7904], ["O", 0.4347, 0.1385, 0.7485], ["O", 0.1846, 0.8449, 0.6561], ["O", 0.9014, 0.6607, 0.8512], ["O", 0.7602, 0.3035, 0.849], ["Al", 0.8041, 0.9956, 0.7854], ["Al", 0.3288, 0.1691, 0.8426], ["Al", 0.8553, 0.133, 0.7237], ["O", 0.9691, 0.617, 0.7546], ["Zr", 0.7218, 0.9403, 0.8773], ["O", 0.0196, 0.0214, 0.962], ["Al", 0.3, 0.3061, 0.7199], ["O", 0.8517, 0.1795, 0.9629], ["Al", 0.7836, 0.5603, 0.7829], ["O", 0.3069, 0.1492, 0.9635], ["N", 0.4839, 0.9919, 0.9594], ["O", 0.6577, 0.3589, 0.6536], ["O", 0.3097, 0.0206, 0.9095], ["O", 0.2629, 0.7965, 0.763], ["O", 0.3342, 0.6703, 0.6573], ["N", 0.0585, 0.4128, 0.8556], ["Al", 0.8177, 0.6697, 0.8859], ["Al", 0.5174, 0.8482, 0.9452], ["O", 0.6704, 0.6106, 0.8107], ["O", 0.1437, 0.2992, 0.653], ["Al", 0.6861, 0.0047, 0.6723], ["O", 0.0011, 0.9888, 0.6535], ["N", 0.8126, 0.1647, 0.8015], ["O", 0.0188, 0.2669, 0.7047], ["O", 0.6628, 0.8406, 0.9635], ["Al", 0.8309, 0.7524, 0.8273], ["O", 0.8762, 0.5177, 0.8996], ["Al", 0.8212, 0.5107, 0.666], ["O", 0.8592, 0.2934, 0.738], ["Al", 0.0323, 0.0719, 0.834], ["O", 0.6449, 0.824, 0.7673], ["N", 0.7491, 0.1625, 0.901], ["O", 0.365, 0.6724, 0.961], ["Zr", 0.1809, 0.3425, 0.8787], ["N", 0.9727, 0.8149, 0.9088], ["O", 0.3074, 0.9339, 0.7039], ["Al", 0.6399, 0.5395, 0.7182], ["O", 0.7552, 0.7769, 0.8637], ["O", 0.9559, 0.8269, 0.7114], ["O", 0.5236, 0.988, 0.6558], ["O", 0.6483, 0.5549, 0.757], ["O", 0.063, 0.2139, 0.9136], ["Al", 0.893, 0.2491, 0.8408], ["N", 0.4836, 0.5029, 0.6554], ["Al", 0.5981, 0.8153, 0.727], ["Al", 0.8789, 0.3251, 0.7769], ["Zr", 0.5221, 0.0601, 0.8916], ["O", 0.9671, 0.4963, 0.6536], ["O", 0.1563, 0.2442, 0.817], ["O", 0.2918, 0.538, 0.904], ["Zr", 0.0694, 0.6115, 0.8535], ["O", 0.1409, 0.9707, 0.7657], ["O", 0.4205, 0.7628, 0.7107], ["O", 0.6519, 0.0076, 0.7176], ["Al", 0.2351, 0.0198, 0.6801], ["O", 0.3272, 0.6991, 0.8483], ["O", 0.1113, 0.6364, 0.7035], ["O", 0.5063, 0.5201, 0.9628], ["O", 0.6633, 0.374, 0.9618], ["N", 0.149, 0.0234, 0.8544], ["O", 0.8535, 0.007, 0.6936], ["Al", 0.483, 0.3402, 0.6678], ["O", 0.8199, 0.9611, 0.918], ["O", 0.2756, 0.2876, 0.7602], ["N", 0.166, 0.1196, 0.7055], ["O", 0.3399, 0.3392, 0.9195], ["O", 0.1707, 0.8403, 0.9623], ["O", 0.6133, 0.0051, 0.8494], ["Al", 0.8893, 0.8671, 0.9392], ["Al", 0.4373, 0.6052, 0.6835], ["Al", 0.7632, 0.3347, 0.8893], ["O", 0.2919, 0.4692, 0.7109], ["Al", 0.5682, 0.6323, 0.7826], ["O", 0.4502, 0.1052, 0.8531], ["Al", 0.3372, 0.4962, 0.9423], ["Al", 0.227, 0.3839, 0.7887], ["Zr", 0.4297, 0.9611, 0.7417], ["Al", 0.1462, 0.913, 0.8869], ["Al", 0.1835, 0.2069, 0.9436]]}, "structure_after_r2scan": {"lattice_angstrom": [[9.228, 5.328, 0.0], [-9.228, 5.328, 0.0], [0.0, 0.0, 44.418]], "sites_fractional": [["Si", 0.9946, 0.4952, 0.6172], ["Si", 0.1691, 0.8326, 0.6187], ["Si", 0.9966, 0.9984, 0.6174], ["Si", 0.1641, 0.3274, 0.6173], ["Si", 0.3308, 0.6618, 0.6184], ["Si", 0.332, 0.1603, 0.6173], ["Si", 0.4927, 0.4993, 0.618], ["Si", 0.6666, 0.8282, 0.6141], ["Si", 0.5013, 0.9953, 0.6181], ["Si", 0.6596, 0.3314, 0.6151], ["Si", 0.8309, 0.6688, 0.6156], ["Si", 0.8322, 0.1656, 0.6165], ["C", 0.1643, 0.664, 0.6047], ["C", 0.3342, 0.995, 0.6033], ["C", 0.1647, 0.1616, 0.6029], ["C", 0.3279, 0.4976, 0.603], ["C", 0.4978, 0.8283, 0.603], ["C", 0.4951, 0.3321, 0.6025], ["C", 0.6639, 0.6625, 0.6019], ["C", 0.8323, 0.9986, 0.6019], ["C", 0.6643, 0.1658, 0.6033], ["C", 0.8296, 0.4996, 0.6026], ["C", 0.0011, 0.8331, 0.604], ["C", 0.9985, 0.3317, 0.6031], ["Si", 0.1667, 0.6662, 0.5611], ["Si", 0.3337, 0.9989, 0.5607], ["Si", 0.1661, 0.1655, 0.5605], ["Si", 0.3322, 0.4997, 0.5606], ["Si", 0.4989, 0.8321, 0.5604], ["Si", 0.4987, 0.3332, 0.5603], ["Si", 0.6658, 0.6653, 0.5598], ["Si", 0.8339, 0.0003, 0.5599], ["Si", 0.6657, 0.1662, 0.5604], ["Si", 0.8325, 0.5, 0.56], ["Si", 0.0009, 0.8339, 0.5606], ["Si", 0.9999, 0.3331, 0.5605], ["C", 0.1667, 0.5, 0.5462], ["C", 0.3333, 0.8333, 0.5462], ["C", 0.1667, 1.0, 0.5462], ["C", 0.3333, 0.3333, 0.5462], ["C", 0.5, 0.6667, 0.5462], ["C", 0.5, 0.1667, 0.5462], ["C", 0.6667, 0.5, 0.5462], ["C", 0.8333, 0.8333, 0.5462], ["C", 0.6667, 1.0, 0.5462], ["C", 0.8333, 0.3333, 0.5462], ["C", 0.0, 0.6667, 0.5462], ["C", 0.0, 0.1667, 0.5462], ["Si", 0.1667, 0.5, 0.5036], ["Si", 0.3333, 0.8333, 0.5036], ["Si", 0.1667, 1.0, 0.5036], ["Si", 0.3333, 0.3333, 0.5036], ["Si", 0.5, 0.6667, 0.5036], ["Si", 0.5, 0.1667, 0.5036], ["Si", 0.6667, 0.5, 0.5036], ["Si", 0.8333, 0.8333, 0.5036], ["Si", 0.6667, 1.0, 0.5036], ["Si", 0.8333, 0.3333, 0.5036], ["Si", 0.0, 0.6667, 0.5036], ["Si", 0.0, 0.1667, 0.5036], ["C", 0.1667, 0.6667, 0.4894], ["C", 0.3333, 0.0, 0.4894], ["C", 0.1667, 0.1667, 0.4894], ["C", 0.3333, 0.5, 0.4894], ["C", 0.5, 0.8333, 0.4894], ["C", 0.5, 0.3333, 0.4894], ["C", 0.6667, 0.6667, 0.4894], ["C", 0.8333, 0.0, 0.4894], ["C", 0.6667, 0.1667, 0.4894], ["C", 0.8333, 0.5, 0.4894], ["C", 0.0, 0.8333, 0.4894], ["C", 0.0, 0.3333, 0.4894], ["Si", 0.1667, 0.6667, 0.4469], ["Si", 0.3333, 0.0, 0.4469], ["Si", 0.1667, 0.1667, 0.4469], ["Si", 0.3333, 0.5, 0.4469], ["Si", 0.5, 0.8333, 0.4469], ["Si", 0.5, 0.3333, 0.4469], ["Si", 0.6667, 0.6667, 0.4469], ["Si", 0.8333, 0.0, 0.4469], ["Si", 0.6667, 0.1667, 0.4469], ["Si", 0.8333, 0.5, 0.4469], ["Si", 0.0, 0.8333, 0.4469], ["Si", 0.0, 0.3333, 0.4469], ["C", 1.0, 0.5, 0.4329], ["C", 0.1667, 0.8333, 0.4329], ["C", 0.0, 0.0, 0.4329], ["C", 0.1667, 0.3333, 0.4329], ["C", 0.3333, 0.6667, 0.4329], ["C", 0.3333, 0.1667, 0.4329], ["C", 0.5, 0.5, 0.4329], ["C", 0.6667, 0.8333, 0.4329], ["C", 0.5, 1.0, 0.4329], ["C", 0.6667, 0.3333, 0.4329], ["C", 0.8333, 0.6667, 0.4329], ["C", 0.8333, 0.1667, 0.4329], ["Si", 1.0, 0.5, 0.3902], ["Si", 0.1667, 0.8333, 0.3902], ["Si", 0.0, 0.0, 0.3902], ["Si", 0.1667, 0.3333, 0.3902], ["Si", 0.3333, 0.6667, 0.3902], ["Si", 0.3333, 0.1667, 0.3902], ["Si", 0.5, 0.5, 0.3902], ["Si", 0.6667, 0.8333, 0.3902], ["Si", 0.5, 1.0, 0.3902], ["Si", 0.6667, 0.3333, 0.3902], ["Si", 0.8333, 0.6667, 0.3902], ["Si", 0.8333, 0.1667, 0.3902], ["C", 0.1667, 0.6667, 0.376], ["C", 0.3333, 0.0, 0.376], ["C", 0.1667, 0.1667, 0.376], ["C", 0.3333, 0.5, 0.376], ["C", 0.5, 0.8333, 0.376], ["C", 0.5, 0.3333, 0.376], ["C", 0.6667, 0.6667, 0.376], ["C", 0.8333, 0.0, 0.376], ["C", 0.6667, 0.1667, 0.376], ["C", 0.8333, 0.5, 0.376], ["C", 0.0, 0.8333, 0.376], ["C", 0.0, 0.3333, 0.376], ["H", 0.1667, 0.6667, 0.3519], ["H", 0.3333, 0.0, 0.3519], ["H", 0.1667, 0.1667, 0.3519], ["H", 0.3333, 0.5, 0.3519], ["H", 0.5, 0.8333, 0.3519], ["H", 0.5, 0.3333, 0.3519], ["H", 0.6667, 0.6667, 0.3519], ["H", 0.8333, 0.0, 0.3519], ["H", 0.6667, 0.1667, 0.3519], ["H", 0.8333, 0.5, 0.3519], ["H", 0.0, 0.8333, 0.3519], ["H", 0.0, 0.3333, 0.3519], ["Si", 0.0012, 0.5001, 0.9998], ["Si", 0.1669, 0.8314, 0.0006], ["Si", 0.0046, 0.0044, 0.0005], ["Si", 0.1704, 0.3384, 0.0009], ["Si", 0.3385, 0.6674, 0.9999], ["Si", 0.3305, 0.1664, 0.0014], ["Si", 0.5004, 0.5034, 0.0011], ["Si", 0.6684, 0.8349, 0.0008], ["Si", 0.5026, 0.002, 0.9983], ["Si", 0.6682, 0.3394, 0.9983], ["Si", 0.8364, 0.6699, 0.9993], ["Si", 0.8389, 0.1698, 0.9989], ["C", 0.1703, 0.6672, 0.0135], ["C", 0.3345, 0.0005, 0.0139], ["C", 0.167, 0.1685, 0.0151], ["C", 0.3369, 0.5044, 0.0153], ["C", 0.5017, 0.8359, 0.0142], ["C", 0.4989, 0.3341, 0.0136], ["C", 0.6691, 0.668, 0.0144], ["C", 0.8363, 0.0014, 0.0139], ["C", 0.6693, 0.1706, 0.012], ["C", 0.8354, 0.5027, 0.0138], ["C", 0.0026, 0.8356, 0.0138], ["C", 0.0016, 0.3356, 0.0144], ["Si", 0.1676, 0.6666, 0.0564], ["Si", 0.3336, 0.9998, 0.0566], ["Si", 0.1662, 0.1667, 0.0571], ["Si", 0.3341, 0.5012, 0.0571], ["Si", 0.5, 0.8337, 0.0566], ["Si", 0.4997, 0.3333, 0.0565], ["Si", 0.6671, 0.6667, 0.0567], ["Si", 0.834, 0.0003, 0.0565], ["Si", 0.6672, 0.1676, 0.0556], ["Si", 0.8334, 0.5001, 0.0562], ["Si", 0.0001, 0.8335, 0.0566], ["Si", 0.9998, 0.3336, 0.0565], ["C", 0.1667, 0.5, 0.0707], ["C", 0.3333, 0.8333, 0.0707], ["C", 0.1667, 1.0, 0.0707], ["C", 0.3333, 0.3333, 0.0707], ["C", 0.5, 0.6667, 0.0707], ["C", 0.5, 0.1667, 0.0707], ["C", 0.6667, 0.5, 0.0707], ["C", 0.8333, 0.8333, 0.0707], ["C", 0.6667, 1.0, 0.0707], ["C", 0.8333, 0.3333, 0.0707], ["C", 0.0, 0.6667, 0.0707], ["C", 0.0, 0.1667, 0.0707], ["Si", 0.1667, 0.5, 0.1134], ["Si", 0.3333, 0.8333, 0.1134], ["Si", 0.1667, 1.0, 0.1134], ["Si", 0.3333, 0.3333, 0.1134], ["Si", 0.5, 0.6667, 0.1134], ["Si", 0.5, 0.1667, 0.1134], ["Si", 0.6667, 0.5, 0.1134], ["Si", 0.8333, 0.8333, 0.1134], ["Si", 0.6667, 1.0, 0.1134], ["Si", 0.8333, 0.3333, 0.1134], ["Si", 0.0, 0.6667, 0.1134], ["Si", 0.0, 0.1667, 0.1134], ["C", 0.1667, 0.6667, 0.1276], ["C", 0.3333, 0.0, 0.1276], ["C", 0.1667, 0.1667, 0.1276], ["C", 0.3333, 0.5, 0.1276], ["C", 0.5, 0.8333, 0.1276], ["C", 0.5, 0.3333, 0.1276], ["C", 0.6667, 0.6667, 0.1276], ["C", 0.8333, 0.0, 0.1276], ["C", 0.6667, 0.1667, 0.1276], ["C", 0.8333, 0.5, 0.1276], ["C", 0.0, 0.8333, 0.1276], ["C", 0.0, 0.3333, 0.1276], ["Si", 0.1667, 0.6667, 0.1701], ["Si", 0.3333, 0.0, 0.1701], ["Si", 0.1667, 0.1667, 0.1701], ["Si", 0.3333, 0.5, 0.1701], ["Si", 0.5, 0.8333, 0.1701], ["Si", 0.5, 0.3333, 0.1701], ["Si", 0.6667, 0.6667, 0.1701], ["Si", 0.8333, 0.0, 0.1701], ["Si", 0.6667, 0.1667, 0.1701], ["Si", 0.8333, 0.5, 0.1701], ["Si", 0.0, 0.8333, 0.1701], ["Si", 0.0, 0.3333, 0.1701], ["C", 1.0, 0.5, 0.1841], ["C", 0.1667, 0.8333, 0.1841], ["C", 0.0, 0.0, 0.1841], ["C", 0.1667, 0.3333, 0.1841], ["C", 0.3333, 0.6667, 0.1841], ["C", 0.3333, 0.1667, 0.1841], ["C", 0.5, 0.5, 0.1841], ["C", 0.6667, 0.8333, 0.1841], ["C", 0.5, 1.0, 0.1841], ["C", 0.6667, 0.3333, 0.1841], ["C", 0.8333, 0.6667, 0.1841], ["C", 0.8333, 0.1667, 0.1841], ["Si", 1.0, 0.5, 0.2267], ["Si", 0.1667, 0.8333, 0.2267], ["Si", 0.0, 0.0, 0.2267], ["Si", 0.1667, 0.3333, 0.2267], ["Si", 0.3333, 0.6667, 0.2267], ["Si", 0.3333, 0.1667, 0.2267], ["Si", 0.5, 0.5, 0.2267], ["Si", 0.6667, 0.8333, 0.2267], ["Si", 0.5, 1.0, 0.2267], ["Si", 0.6667, 0.3333, 0.2267], ["Si", 0.8333, 0.6667, 0.2267], ["Si", 0.8333, 0.1667, 0.2267], ["C", 0.1667, 0.6667, 0.2409], ["C", 0.3333, 0.0, 0.2409], ["C", 0.1667, 0.1667, 0.2409], ["C", 0.3333, 0.5, 0.2409], ["C", 0.5, 0.8333, 0.2409], ["C", 0.5, 0.3333, 0.2409], ["C", 0.6667, 0.6667, 0.2409], ["C", 0.8333, 0.0, 0.2409], ["C", 0.6667, 0.1667, 0.2409], ["C", 0.8333, 0.5, 0.2409], ["C", 0.0, 0.8333, 0.2409], ["C", 0.0, 0.3333, 0.2409], ["H", 0.1667, 0.6667, 0.265], ["H", 0.3333, 0.0, 0.265], ["H", 0.1667, 0.1667, 0.265], ["H", 0.3333, 0.5, 0.265], ["H", 0.5, 0.8333, 0.265], ["H", 0.5, 0.3333, 0.265], ["H", 0.6667, 0.6667, 0.265], ["H", 0.8333, 0.0, 0.265], ["H", 0.6667, 0.1667, 0.265], ["H", 0.8333, 0.5, 0.265], ["H", 0.0, 0.8333, 0.265], ["H", 0.0, 0.3333, 0.265], ["O", 0.8208, 0.1474, 0.653], ["Zr", 0.3462, 0.7217, 0.8052], ["O", 0.9125, 0.6937, 0.7923], ["Al", 0.9796, 0.6571, 0.7171], ["N", 0.1729, 0.722, 0.893], ["N", 0.5093, 0.8376, 0.9045], ["Al", 0.7986, 0.7968, 0.6808], ["Al", 0.8764, 0.1307, 0.927], ["N", 0.6336, 0.6735, 0.7052], ["Al", 0.0735, 0.1614, 0.6775], ["Zr", 0.0825, 0.4362, 0.7263], ["N", 0.8366, 0.6786, 0.96], ["Al", 0.6666, 0.5199, 0.9466], ["Al", 0.0442, 0.9749, 0.7355], ["N", 0.1938, 0.3455, 0.9641], ["O", 0.8887, 0.9143, 0.812], ["O", 0.1328, 0.6704, 0.8123], ["Al", 0.3246, 0.993, 0.9486], ["Zr", 0.5956, 0.1293, 0.8184], ["Al", 0.3357, 0.6963, 0.8891], ["N", 0.3467, 0.1586, 0.6551], ["O", 0.6461, 0.5374, 0.9065], ["O", 0.3781, 0.3181, 0.8631], ["Al", 0.4894, 0.3603, 0.8957], ["O", 0.0816, 0.385, 0.772], ["Al", 0.086, 0.733, 0.7784], ["O", 0.7551, 0.3575, 0.7913], ["N", 0.3761, 0.5536, 0.7916], ["O", 0.68, 0.8297, 0.6514], ["Zr", 0.0239, 0.6491, 0.9309], ["O", 0.8015, 0.5202, 0.7045], ["Al", 0.3067, 0.1216, 0.7737], ["O", 0.5865, 0.2695, 0.8986], ["Al", 0.2894, 0.7654, 0.6839], ["O", 0.009, 0.5136, 0.9632], ["O", 0.829, 0.6699, 0.654], ["O", 0.4042, 0.1701, 0.807], ["O", 0.4843, 0.3533, 0.7079], ["O", 0.9168, 0.0263, 0.7508], ["O", 0.9229, 0.0913, 0.8582], ["O", 0.4917, 0.9406, 0.794], ["O", 0.4374, 0.1219, 0.7503], ["O", 0.1879, 0.8431, 0.6563], ["O", 0.9034, 0.6452, 0.8511], ["O", 0.7638, 0.2845, 0.8493], ["Al", 0.8046, 0.972, 0.7849], ["Al", 0.33, 0.1506, 0.8436], ["Al", 0.8428, 0.1133, 0.7261], ["O", 0.9906, 0.5861, 0.7514], ["Zr", 0.7222, 0.9228, 0.8779], ["O", 0.0204, 0.0122, 0.9622], ["Al", 0.3038, 0.2937, 0.722], ["O", 0.8535, 0.17, 0.9631], ["Al", 0.7565, 0.5201, 0.7868], ["O", 0.3067, 0.14, 0.9637], ["N", 0.4822, 0.9823, 0.9597], ["O", 0.6555, 0.352, 0.6534], ["O", 0.3107, 0.0067, 0.9098], ["O", 0.2655, 0.7696, 0.7643], ["O", 0.3345, 0.6635, 0.6565], ["N", 0.0577, 0.3908, 0.8572], ["Al", 0.8191, 0.659, 0.8851], ["Al", 0.5144, 0.8371, 0.9462], ["O", 0.6651, 0.5863, 0.8124], ["O", 0.1538, 0.3076, 0.6533], ["Al", 0.6819, 0.9857, 0.6672], ["O", 0.9853, 0.9925, 0.6553], ["N", 0.8145, 0.1416, 0.8021], ["O", 0.0038, 0.2343, 0.7047], ["O", 0.6599, 0.8337, 0.9643], ["Al", 0.8343, 0.7324, 0.826], ["O", 0.8853, 0.5002, 0.8989], ["Al", 0.8194, 0.5013, 0.666], ["O", 0.8627, 0.2842, 0.7385], ["Al", 0.0329, 0.0509, 0.8343], ["O", 0.6524, 0.7964, 0.7687], ["N", 0.7504, 0.1438, 0.9013], ["O", 0.3616, 0.6629, 0.9616], ["Zr", 0.185, 0.3253, 0.879], ["N", 0.9731, 0.7994, 0.9086], ["O", 0.3173, 0.9233, 0.7045], ["Al", 0.6411, 0.5179, 0.7199], ["O", 0.7572, 0.7624, 0.8627], ["O", 0.9547, 0.8119, 0.7117], ["O", 0.5218, 0.9806, 0.6548], ["O", 0.6346, 0.5188, 0.7588], ["O", 0.0639, 0.1973, 0.9137], ["Al", 0.8933, 0.2264, 0.8413], ["N", 0.4823, 0.4961, 0.6558], ["Al", 0.6233, 0.8186, 0.7269], ["Al", 0.8783, 0.3036, 0.7779], ["Zr", 0.5243, 0.0438, 0.8925], ["O", 0.9645, 0.488, 0.6534], ["O", 0.1563, 0.2259, 0.8187], ["O", 0.2933, 0.5234, 0.9045], ["Zr", 0.0668, 0.5886, 0.8553], ["O", 0.1416, 0.9463, 0.7657], ["O", 0.4436, 0.7622, 0.7076], ["O", 0.6481, 0.0009, 0.7373], ["Al", 0.2495, 0.0124, 0.6814], ["O", 0.3183, 0.6772, 0.8498], ["O", 0.121, 0.6265, 0.7019], ["O", 0.5075, 0.5153, 0.9628], ["O", 0.6627, 0.3673, 0.9623], ["N", 0.1507, 0.0051, 0.8549], ["O", 0.7743, 0.9565, 0.6985], ["Al", 0.4821, 0.3343, 0.6678], ["O", 0.8209, 0.9448, 0.9185], ["O", 0.2742, 0.2651, 0.7616], ["N", 0.1718, 0.1072, 0.7062], ["O", 0.3434, 0.3267, 0.9198], ["O", 0.1684, 0.8315, 0.9625], ["O", 0.6125, 0.9857, 0.8508], ["Al", 0.8954, 0.8557, 0.9393], ["Al", 0.4411, 0.5977, 0.6856], ["Al", 0.7678, 0.317, 0.8893], ["O", 0.2864, 0.4518, 0.7124], ["Al", 0.5643, 0.6104, 0.7834], ["O", 0.4528, 0.0899, 0.8542], ["Al", 0.3379, 0.4868, 0.9426], ["Al", 0.225, 0.362, 0.7896], ["Zr", 0.4348, 0.9448, 0.7446], ["Al", 0.1482, 0.8961, 0.8872], ["Al", 0.185, 0.1966, 0.9438]]}, "definitions": "The barrier for holes is the channel's valence edge less the insulator's, and that for electrons is the insulator's conduction edge less the channel's. By our own rule, the glass's valence edge passes over one filled level for every 20 anions, which in oxides usually puts it 0.2 to 0.7 eV under the highest, and with nitrogen can put it further. Its conduction edge passes over up to as many empty levels that are spread over fewer than ten atoms.", "run_times": ["r²SCAN and HSE06 on the channel's crystal (8 atoms): 8 s on 16 vCPUs (Intel Xeon).", "melt, quench and vibrations of the glass with PET-MAD, 6 runs (123 atoms): 2,378 to 3,156 s each on 4 vCPUs (AMD EPYC).", "r²SCAN relaxation of the glass in the DFT code, 6 runs (123 atoms): 131 to 449 s each on 16 vCPUs (Intel Xeon).", "levels of the glass in the DFT code, once with HSE06 and twice with dielectric-dependent PBE0, 6 runs (123 atoms): 229 to 323 s each on 16 vCPUs (Intel Xeon).", "melt and quench of the insulator on the channel with PET-MAD, 10 runs (292 atoms): 984 to 1,915 s each on 16 vCPUs (AMD EPYC, Intel Xeon).", "r²SCAN relaxation of the stack in the DFT code, 10 runs (388 atoms): 193 to 281 s each on 16 vCPUs (Intel Xeon)."]}